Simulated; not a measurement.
{"formula": "Sr2YCu3O7", "space_group": "Pmmm", "property": "relaxed structure and formation energy", "method": {"name": "r²SCAN", "program": "dft", "known_error": "On oxides and halides in our tests, it missed measured formation enthalpies by 0.07 eV per atom and volumes by 1% on average. Its competing phases and elements may have used any of our builds. Put on one zero, their energies agreed within 0.13 meV per atom in nine of ten, but about one magnetic run in fifty ended in another state."}, "notes": ["A learned potential took the relaxation's first steps, and DFT finished it. No distortion of lower symmetry was looked for, except any that an order of spins or orbitals brings, so the crystal may be unstable against one.", "The hull is built from a list of measured and predicted phases of these elements, in the same method. Most of those were relaxed by a learned potential and then loosely by DFT, which in a few left the potential's cell as it was.", "In our tests the cohesive energies of 22 transition metals missed by 0.4 eV per atom on average, and a compound carries its elements' errors in proportion.", "The states at the Fermi level are averaged over about 0.1 eV.", "A label such as Cu1 counts that element's sites, in the structure's order.", "The formation energy is relative to fcc Sr (ferromagnetic in r²SCAN, unlike the real metal; the moments lower that metal by about 8 meV per Sr atom), hcp Y (ferromagnetic in r²SCAN, unlike the real metal; the moments lower that metal by about 40 meV per Y atom), fcc Cu and O₂ molecules.", "The relaxed crystal is itself among the listed phases, one from the Materials Project.", "Without a U, r²SCAN can turn an insulating oxide or halide with moments into a metal.", "r²SCAN can give a metal moments that are too large, or that the real one lacks, and can choose the wrong order."], "values": {"formation_energy_eV_per_atom": -2.079, "energy_above_hull_meV_per_atom": 19, "cohesive_energy_eV_per_atom": 5.1, "band_gap_eV": 0.0, "states_at_fermi_level_per_eV_per_atom": 0.18, "unenhanced_sommerfeld_coefficient_mJ_per_K2_per_mol_of_atoms": 0.43, "density_g_per_cm3": 5.83, "volume_Å3_per_atom": 12.42, "magnetic_order": "antiferromagnetic", "kind_of_order_is_decided_in_this_method": true, "net_moment_μB_per_formula_unit": 0.0, "dimensions_of_bonding": 3, "is_polar": false, "nearest_neighbours_Å": {"Cu–O": 1.84, "Y–O": 2.36, "Sr–O": 2.67}, "neighbours": {"Sr": "10 O at 2.67 to 2.94 Å", "Y": "8 O (4 at 2.36 and 4 at 2.38 Å) [YO₈ cube]", "Cu1": "4 O (2 at 1.84 and 2 at 1.92 Å) [CuO₄ square]", "Cu2": "5 O (2 at 1.87, 2 at 1.94 and 1 at 2.13 Å) [CuO₅ square pyramid]", "O1": "2 Cu at 1.92 Å (180° apart) and 4 Sr at 2.76 Å", "O2 and O3": "2 Cu at 1.87 to 1.94 Å (162 to 166° apart), 2 Y at 2.36 to 2.38 Å and 2 Sr at 2.85 to 2.94 Å", "O4": "2 Cu at 1.84 and 2.13 Å (180° apart) and 4 Sr at 2.67 Å"}, "shortest_distances_of_other_pairs_Å": {"Y–Cu": 3.17, "Sr–Cu": 3.29, "Cu–Cu": 3.42, "Sr–Y": 3.63, "Sr–Sr": 3.7, "Y–Y": 3.7}, "lowest_mixture_of_other_formulas": [{"formula": "YCu2O4", "space_group": "C2/c", "share_of_atoms": 0.538, "formation_energy_eV_per_atom": -1.91, "structure_is_from": "the Materials Project"}, {"formula": "Sr2CuO3", "space_group": "Immm", "share_of_atoms": 0.462, "formation_energy_eV_per_atom": -2.317, "structure_is_from": "the Materials Project"}], "energy_above_that_mixture_meV_per_atom": 19}, "structure": {"cell": {"a": 3.7, "b": 3.84, "c": 11.362}, "sites": [["Sr", "2q", 0, 0, 0.3199], ["Y", "1a", 0, 0, 0], ["Cu", "1h", 0.5, 0.5, 0.5], ["Cu", "2t", 0.5, 0.5, 0.1506], ["O", "1d", 0.5, 0, 0.5], ["O", "2r", 0, 0.5, 0.1243], ["O", "2s", 0.5, 0, 0.1292], ["O", "2t", 0.5, 0.5, 0.3379]], "relaxed_in": "r²SCAN", "before_relaxation": {"source": "a calculated one from the Materials Project", "space_group": "Pmmm", "cell": {"a": 3.731, "b": 3.897, "c": 11.544}, "sites": [["Sr", "2q", 0, 0, 0.3213], ["Y", "1a", 0, 0, 0], ["Cu", "1h", 0.5, 0.5, 0.5], ["Cu", "2t", 0.5, 0.5, 0.1528], ["O", "1d", 0.5, 0, 0.5], ["O", "2r", 0, 0.5, 0.1226], ["O", "2s", 0.5, 0, 0.1285], ["O", "2t", 0.5, 0.5, 0.3375]]}}, "notes_on_the_results": {"notes": ["Through its 10 O, Sr shares faces with 4 Sr, 1 Y and 4 Cu, edges with 1 Sr and 4 Cu, and corners with 6 Sr and 4 Y. Through its 8 O, Y shares faces with 2 Sr, edges with 4 Y and 8 Cu, and corners with 8 Sr. Through its 4 O, Cu1 shares edges with 8 Sr, and corners with 4 Cu (Cu–O–Cu 180°). Through its 5 O, Cu2 shares faces with 4 Sr, edges with 4 Y, and corners with 5 Cu (Cu–O–Cu 162 to 180°).", "Learned potentials relaxed some other structures of this formula and put them higher, and DFT didn't calculate them, so one may still be lower. The nearest is in space group Ima2, and is estimated to lie about 45 meV per atom higher."]}, "run_times": {"relaxation_and_ground_state": ["r²SCAN single point, 7 runs (13 atoms): from 13 s (168 k-points, light settings) to 50 s (168 k-points, spin-polarised, light settings) on 4 vCPUs (AMD EPYC), summing to 2.9 min.", "r²SCAN single point, 10 runs: from 12 s (13 atoms, 594 k-points) to 33 s (26 atoms, 96 k-points, spin-polarised, light settings) on 16 vCPUs (AMD EPYC), summing to 3.3 min.", "r²SCAN relaxation, 4 runs: from 19 s (13 atoms, 540 k-points, 5 steps) to 39 s (26 atoms, 135 k-points, spin-polarised, 5 steps) on 16 vCPUs (AMD EPYC), summing to 1.7 min.", "r²SCAN single point with band energies (26 atoms, 297 k-points, bands at 152 k-points, spin-polarised): 60 s on 16 vCPUs (AMD EPYC).", "Together these used 1.8 vCPU-hours."]}}